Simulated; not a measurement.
{"formula": "HoCuGe", "space_group": "P6_3/mmc", "property": "optical response and colour of a metal", "method": {"name": "r²SCAN", "program": "our DFT code", "known_error": "In our tests on 21 metals, its reflectance near 633 nm missed the measured one by 4 percentage points in the median, but by 19 to 28 in copper, TiN and AuAl₂, and in an earlier test by 38 in VN."}, "notes": ["The spectrum is that of independent particles, without local fields or spin–orbit coupling. The free electrons' damping isn't calculated, but taken as 0.1 eV. The transitions between bands are smeared by 0.1 eV, and their lifetimes, which would smooth peaks and dips, are left out.", "A reflectance is a flat surface's at normal incidence, and the colour is that of its mirror reflection in daylight. They and ε are means over polarisations. The film is free-standing and has that mean ε, and the sunlight is AM1.5G. The sphere is far smaller than the wavelength, and a value for a range is a mean over photon energy.", "r²SCAN puts the filled d bands of Cu too high, so any transitions from them begin too low, in a true metal by some tenths of an eV. The 4f electrons of Ho are held in the core, so every transition from or to them is missing.", "The lowest plasmon is taken as the first energy at which ε₁ rises through zero with an ε₂ under 2, or under 5 if that zero is sharp. The strongest peak of energy loss can lie far higher. Over 8 eV ε₁ often grazes zero, so the plasmon can be many eV wide, and another zero could have counted. Its energy hasn't been tested against measurement.", "The remaining notes are on the crystal's structure and ground state.", "Ho is calculated as trivalent, with its 4f electrons held in the core, so their moment and levels are left out. Its PAW file is pslibrary's, regenerated with an added f projector that was set by agreement with VASP."], "values": {"unscreened_plasma_energy_of_free_electrons_eV": 2.86, "least_unscreened_plasma_energy_over_polarisations_eV": 1.89, "polarisation_of_plasmon_and_onset": "across c", "lowest_plasmon_eV": 15.11, "interband_onset_eV": null, "reflectance_percent": {"450 nm": 37, "550 nm": 52, "633 nm": 62, "650 nm": 61}, "permittivity_at_633_nm": {"ε1": -6.8, "ε2": 22}, "interband_ε2": {"0.5 eV": 8.0, "0.75 eV": 6.6, "1 eV": 44, "1.25 eV": 42, "1.5 eV": 23, "2 eV": 19, "3 eV": 8.1, "5 eV": 10}, "plasmonic_quality_−ε1/ε2_at_633_nm": 0.31, "colour_CIELAB": {"L*": 78, "a*": 3, "b*": 17, "C*": 17}, "sunlight_absorbed_by_an_opaque_piece_percent": 46, "daylight_through_a_10_nm_film_percent": 33, "width_of_hyperbolic_range_eV": 0.18, "absorption_of_a_small_sphere_in_water_um2_per_um3": {"400 to 700 nm": 21, "700 to 1350 nm": 3.9}, "mean_interband_ε2_from_800_to_2500_nm": 27}, "structure": {"cell": {"a": 4.169, "c": 7.443}, "sites": [["Ho", "2a", 0, 0, 0], ["Cu", "2c", "1/3", "2/3", 0.25], ["Ge", "2d", "1/3", "2/3", 0.75]], "relaxed_in": "r²SCAN", "starting_structure": "a calculated one from the Materials Project"}, "ground_state": {"method": "r²SCAN", "program": "our DFT code", "energy_above_hull_meV_per_atom": 0, "magnetic_order_without_4f_moments": "none"}, "notes_on_the_results": {"notes": ["The free electrons' plasma energy is 2.86 eV (3.2 across c and 1.9 along c). The plasmon is given for light polarised across c, where the crystal conducts best. That polarisation's ε₁ first rises through zero at 0.64 eV, but with an ε₂ of 8.0 that is too damped to count as a plasmon. The lowest zero that is sharp, or has little loss, is the plasmon at 15.11 eV.", "Up to 8 eV, the mean ε₂ of the transitions between bands has local peaks of 60 at 1.1 eV and 11 at 3.8 eV. For light polarised across c, the ε₂ of the transitions between bands is already over 1 at 0.3 eV, the lowest energy that is looked at, so no onset is given. A clear window, in which it stays under 1 just above the plasmon, is looked for only where the plasmon lies under 5 eV.", "At 633 nm, depending on the polarisation, it reflects 63% across c and 58% along c, a contrast of 5 points.", "Between 0.5 and 5 eV, a small sphere of it in water absorbs with its most prominent peak at 2.76 eV, where its cross-section for each volume is 27 μm² per μm³ and ε is 0.11 + 8.7i for the polarisation that absorbs most. By 5 eV that cross-section has risen further, to 50. The sphere's plasmon needs ε₁ near −3.5 and a small ε₂.", "From 0.37 eV to 0.55 eV the crystal is hyperbolic: ε₁ is negative for one polarisation and positive for another, and in both larger in size than ε₂. The loss matters least at 0.45 eV, where ε is −32 + 19i across c and 28 + 16i along c. Its lower end is set by the positive ε₁, and just beyond it ε is 20 + 20i along c. Its upper end is set by the negative ε₁, and just beyond it ε is −9.7 + 10i across c."]}, "run_times": {"this_property": ["Our DFT code, r²SCAN single point with independent-particle optics (6 atoms, 726 k-points, 44 empty bands, k·p interpolation between the k-points): 14 min on 4 vCPUs (AMD EPYC)."]}}